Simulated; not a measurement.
{"formula": "CaAgScS3", "space_group": "P2_1/m", "property": "self-trapping of a carrier as a small polaron", "of": {"carrier": "hole"}, "method": {"name": "r²SCAN supercell at one k-point, searched from several distortions in PBEsol, with the carrier's self-interaction avoided by taking its energy from an orbital of the distorted, neutral cell and its forces from a run with a twentieth of it", "program": "VASP 6.6.1, with our DFT code for the permittivities", "known_error": "In 34 cases in oxides and halides, of which only three were free holes, it agreed with measurement on whether a carrier traps itself."}, "notes": ["A starting distortion around a single atom was calculated for S and Ag, and for no other element.", "Only a few of the crystal's bonds and sites were distorted, so a trap elsewhere isn't ruled out.", "The remaining notes are on the crystal's structure and ground state.", "r²SCAN puts Cu's and Ag's filled d levels too high, so such a compound's gap is typically 0.6 to 1.1 eV too narrow, and can close."], "values": {"trapping_energy_eV": 0.0}, "structure": {"cell": {"a": 7.275, "b": 3.821, "c": 9.247, "beta": 106.5}, "sites": [["Ag", "2e", 0.112, 0.25, 0.0909], ["Ca", "2e", 0.26, 0.25, 0.7899], ["Sc", "2e", 0.6886, 0.25, 0.6536], ["S", "2e", 0.0659, 0.25, 0.3445], ["S", "2e", 0.567, 0.25, 0.3654], ["S", "2e", 0.6905, 0.25, 0.9583]], "relaxed_in": "r²SCAN", "starting_structure": "a calculated one from the Open Quantum Materials Database"}, "ground_state": {"method": "r²SCAN", "program": "our DFT code", "energy_above_hull_meV_per_atom": 80, "magnetic_order": "none"}, "notes_on_the_results": {"notes": ["The supercell has 48 atoms, and its images lie 10.0 Å apart. In that cell, at one mean-value k-point, away from Γ, VASP relaxed six starting distortions with PBEsol, in which none bound the hole, and then the likeliest of them with r²SCAN. In r²SCAN, at that k-point, the undistorted cell's highest filled orbital is 56% on S and 40% on Ag, counting only what lies within spheres about the atoms.", "No self-trapped hole was found. From the likeliest starting structure it spread too far to count as localised in both functionals, even when the forces that it exerts on the atoms were artificially increased. So the trapping energy is given as 0. A large polaron, wider than the cell, isn't ruled out."]}, "run_times": {"this_property": ["Our DFT code, r²SCAN single point (12 atoms, 36 k-points): 8 s on 4 vCPUs (AMD EPYC).", "Our DFT code, r²SCAN DFPT Γ-point phonons, permittivity and Born charges with their ground state (12 atoms, 96 k-points, further k-points of its own for the field's response): 1.7 min on 16 vCPUs (AMD EPYC).", "pydefect, finite-size charge corrections, 2 runs: 3 s each on 4 vCPUs (AMD EPYC)."]}}